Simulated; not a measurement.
{"formula": "BiRuO4", "space_group": "Cmcm", "property": "magnetic ground state among collinear orders", "method": {"name": "r²SCAN", "program": "dft", "known_error": "On insulators without a U in our tests, it told rightly whether a magnet has a net moment or is an antiferromagnet in 124 of 135, missed measured ordered moments by 0.4 μB on average, and gave an order to 9 of 22 that really have none. Its competing phases and elements may have used one too. Put on one zero, their energies agreed within 0.13 meV per atom in nine of ten, but about one magnetic run in fifty ended in another state."}, "notes": ["The moments are spins alone, and a site's is that within a sphere whose radius is about 0.4 of its atom's shortest bond. That holds only a third to three quarters of a 4d or 5d ion's spin.", "The values with spin–orbit coupling rest on a further run, with no atom moved and the spins started along c. All the others leave it out.", "The ground state's two gaps alone don't show whether spin–orbit coupling has inverted the bands.", "The magnetic orders were compared without spin–orbit coupling, which is strong on Ru, and can change which is lowest."], "caution": "Some of these results are doubtful; see the notes after them.", "values": {"magnetic_order": "antiferromagnetic", "kind_of_order_is_decided_in_this_method": true, "net_moment_μB_per_formula_unit": 0.0, "site_moments_μB": {"Ru": [1.13, -1.13]}, "with_spin_orbit": {"sizes_of_spin_moments_μB": {"Ru": 1.11}}, "without_it_on_the_same_k_points": {"sizes_of_spin_moments_μB": {"Ru": 1.13}}, "list_of_orders": [{"order": "the ground state's order (spins opposed in all of the Ru–Ru pairs at 3.71 Å, all at 3.84 Å and half at 5.92 Å)", "energy_meV_per_magnetic_atom": -193}, {"order": "spins opposed in all of the Ru–Ru pairs at 3.71 Å, none at 3.84 Å and none at 5.92 Å", "energy_meV_per_magnetic_atom": -76}, {"order": "spins opposed in all of the Ru–Ru pairs at 3.71 Å, none at 3.84 Å and all at 5.92 Å", "energy_meV_per_magnetic_atom": -74}, {"order": "spins opposed in half of the Ru–Ru pairs at 3.71 Å, all at 3.84 Å and half at 5.92 Å", "energy_meV_per_magnetic_atom": -63}, {"order": "parallel spins (0.6 μB on Ru)", "energy_meV_per_magnetic_atom": 0}]}, "structure": {"cell": {"a": 3.853, "b": 14.692, "c": 5.498}, "sites": [["Bi", "4c", 0, 0.3149, 0.25], ["Ru", "4c", 0, 0.0854, 0.25], ["O", "4a", 0, 0, 0], ["O", "4c", 0, 0.5949, 0.25], ["O", "8f", 0, 0.188, 0.0145]], "relaxed_in": "r²SCAN", "starting_structure": "a calculated one from the Open Quantum Materials Database"}, "ground_state": {"method": "r²SCAN", "program": "dft", "energy_above_hull_meV_per_atom": 16}, "notes_on_the_results": {"notes": ["By their coarse meshes of k-points, the list's energies can be several meV off.", "The crystal lies 16 meV per atom above another structure of this formula, one from Alexandria in space group P2_1/c.", "Spins are opposed in all of the Ru–Ru pairs at 3.72 Å and in all at 3.85 Å. The spins form alternating (112) layers, 2.2 Å apart. The pairs that O bridges at over 140° are Ru–O–Ru at 3.72 Å (180°) and 3.85 Å (172°), all opposed.", "This is the lowest state found from ten collinear starts. The list's distances and energies, per Ru, are from rougher runs with fewer k-points, on the structure relaxed from parallel spins. With the two compared states relaxed and with the full k-points, this state lies 202 meV per Ru below parallel spins. The list leaves out further states, from −3.1 up. In the list, the state at 0 is a metal.", "Without a U, the gap in r²SCAN of a compound with moments on an open d shell can be several times too narrow."]}}